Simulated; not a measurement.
{"formula": "Mg2Ni3Rh", "space_group": "P6_3/mmc", "property": "relaxed structure and formation energy", "method": {"name": "r²SCAN", "program": "dft", "known_error": "On magnetic metals in our tests, it missed measured formation enthalpies by 0.08 eV per atom and volumes by 2% on average. Its competing phases and elements may have used any of our builds. Put on one zero, their energies agreed within 0.13 meV per atom in nine of ten, but about one magnetic run in fifty ended in another state."}, "notes": ["A learned potential took the relaxation's first steps, and DFT finished it. No distortion of lower symmetry was looked for, except any that an order of spins or orbitals brings, so the crystal may be unstable against one.", "The hull is built from a list of measured and predicted phases of these elements, in the same method. Most of those were relaxed by a learned potential and then loosely by DFT, which in a few left the potential's cell as it was.", "In our tests the cohesive energies of 22 transition metals missed by 0.4 eV per atom on average, and a compound carries its elements' errors in proportion.", "The states at the Fermi level are averaged over about 0.1 eV.", "The formation energy is relative to hcp Mg, ferromagnetic fcc Ni and fcc Rh."], "caution": "Some of these results are doubtful; see the notes after them.", "structure": {"cell": {"a": 4.785, "c": 8.16}, "sites": [["Mg", "4f", "1/3", "2/3", 0.0647], ["Ni", "6h", 0.8285, 0.657, 0.25], ["Rh", "2a", 0, 0, 0]], "relaxed_in": "r²SCAN", "before_relaxation": {"source": "a guess, made by putting other elements into another crystal's structure, and relaxing or resizing it with learned potentials", "space_group": "P6_3/mmc", "cell": {"a": 4.776, "c": 8.146}, "sites": [["Mg", "4f", "1/3", "2/3", 0.065], ["Ni", "6h", 0.8296, 0.6592, 0.25], ["Rh", "2a", 0, 0, 0]]}}, "values": {"formation_energy_eV_per_atom": -0.242, "energy_above_hull_meV_per_atom": 0, "cohesive_energy_eV_per_atom": 4.05, "band_gap_eV": 0.0, "states_at_fermi_level_per_eV_per_atom": 0.5, "unenhanced_sommerfeld_coefficient_mJ_per_K2_per_mol_of_atoms": 1.17, "density_g_per_cm3": 6.73, "volume_Å3_per_atom": 13.48, "magnetic_order": "ferromagnetic", "kind_of_order_is_decided_in_this_method": true, "net_moment_μB_per_formula_unit": 1.51, "dimensions_of_bonding": 3, "is_polar": false, "nearest_neighbours_Å": {"Ni–Ni": 2.32, "Ni–Rh": 2.49, "Mg–Rh": 2.81}, "neighbours": {"Mg": "3 Rh at 2.81 Å, 9 Ni (6 at 2.83 and 3 at 2.90 Å) and 4 Mg (3 at 2.96 and 1 at 3.02 Å)", "Ni": "4 Ni (2 at 2.32 and 2 at 2.46 Å), 2 Rh at 2.49 Å and 6 Mg (4 at 2.83 and 2 at 2.90 Å) [icosahedron]", "Rh": "6 Ni at 2.49 Å and 6 Mg at 2.81 Å [icosahedron]"}, "lowest_mixture_of_other_formulas": [{"formula": "MgNi2", "space_group": "P6_3/mmc", "share_of_atoms": 0.5, "formation_energy_eV_per_atom": -0.167, "structure_is_from": "the Materials Project"}, {"formula": "MgRh", "space_group": "Pm-3m", "share_of_atoms": 0.333, "formation_energy_eV_per_atom": -0.467, "structure_is_from": "the Materials Project"}, {"formula": "Ni", "share_of_atoms": 0.167}], "energy_above_that_mixture_meV_per_atom": -3}, "notes_on_the_results": {"notes": ["Learned potentials relaxed some other structures of this formula and put them higher, and DFT didn't calculate them, so one may still be lower. The nearest is in space group R-3m, and is estimated to lie about 35 meV per atom higher.", "The relaxed crystal is itself among the listed phases, one built by analogy with a form of Mg₂Ni₃Al.", "DFT often gives a metal weak moments that the real one lacks, so this one's may not be real."]}, "run_times": {"relaxation_and_ground_state": ["The learned potential PET-OMat, first guess at the structure, which DFT may not use (12 atoms): 16 s on 4 vCPUs (AMD EPYC).", "r²SCAN single point, 5 runs (12 atoms): from 12 s (320 k-points, light settings) to 28 s (726 k-points) on 4 vCPUs (Intel Xeon), summing to 1.7 min.", "r²SCAN single point, 7 runs (spin-polarised): from 9 s (12 atoms, 726 k-points) to 27 s (24 atoms, 160 k-points, light settings) on 16 vCPUs, summing to 2.2 min.", "r²SCAN relaxation, 6 runs: from 8 s (12 atoms, 320 k-points, 5 steps) to 73 s (24 atoms, 128 k-points, spin-polarised, 6 steps) on 16 vCPUs (Intel Xeon), summing to 3.4 min.", "r²SCAN single point (12 atoms, 320 k-points, spin-polarised, light settings): 7.9 min on 4 vCPUs (Intel Xeon).", "r²SCAN single point (12 atoms, 320 k-points, spin-polarised, light settings): 8.8 min on 16 vCPUs (Intel Xeon).", "r²SCAN single point with band energies (12 atoms, 726 k-points, bands at 128 k-points, spin-polarised): 25 s on 16 vCPUs (Intel Xeon).", "Together these used 4.6 vCPU-hours."]}}